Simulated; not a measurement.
{"formula": "Cu3FeS4", "space_group": "P-43m", "property": "magnetic moments under pressure", "method": {"name": "r²SCAN, from cells of slightly less and more volume with the shape and atoms relaxed, at 0 K", "program": "dft", "known_error": "In our tests of r²SCAN on three strongly magnetic metals, the net moment's fall with pressure was within 12% of the measured one in two of them, but three times too small in YFe₂, and in 29 crystals whose d ln m/d ln V was 1 or more, another meta-GGA found no magnetic order in half, and typically differed by a factor of two in the rest."}, "notes": ["The remaining notes are on the crystal's structure and ground state.", "Without a U, r²SCAN can turn an insulating sulfide or selenide with moments into a metal, as r²SCAN did GaV₄S₈ in our tests, though most such metals had no gap in HSE06 either.", "r²SCAN can give a metal moments that are too large, or that the real one lacks, and can choose the wrong order."], "caution": "The crystal's structure or ground state is in some doubt; see the notes after the results.", "values": {"log_moment_slope_with_log_volume": 0.12, "hydrostatic_bulk_modulus_GPa": 43.2}, "structure": {"cell": {"a": 5.327}, "sites": [["Cu", "3c", 0, 0.5, 0.5], ["Fe", "1b", 0.5, 0.5, 0.5], ["S", "4e", 0.2588, 0.2588, 0.2588]], "relaxed_in": "r²SCAN", "starting_structure": "a calculated one from the Alexandria database"}, "ground_state": {"method": "r²SCAN", "program": "dft", "energy_above_hull_meV_per_atom": 49, "magnetic_order": "ferromagnetic"}, "notes_on_the_results": {"notes": ["With 2% less and more volume (steps of 0.02 in ln V), and the shape and atoms relaxed, in the same magnetic order, the pressure changes by +0.88 and −0.84 GPa, which is a bulk modulus of 43.2 GPa.", "The integral of the spin density's size, which is 0.46 μB per atom, changes by −0.20% when squeezed and by +0.27% when stretched, so d ln m/d ln V is 0.12. The net moment doesn't change.", "The remaining notes are on the crystal's structure and ground state.", "Another structure of this formula, one from the Materials Project in space group I-42m, lies 44 meV per atom below the crystal.", "The Fe ions lie on a symmetry axis and, by a rough count from the net moment, may have their d level partly filled. Uniform strains that split it led to no clearly lower state, but no run started from a Jahn–Teller distortion that alternates from ion to ion. So r²SCAN could have missed a gap that needs such a distortion, or an order of the orbitals or charges."]}, "run_times": {"this_property": ["r²SCAN relaxation in a fixed cell, 3 runs (8 atoms, 686 k-points, spin-polarised): from 9 s (1 step) to 11 s (3 steps) on 16 vCPUs (AMD EPYC), summing to 31 s."]}}